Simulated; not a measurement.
{"title": "On InF₃(01-12), BBr₃ hands one Br to one In atom, and leaves with one of the surface's halogen atoms", "sort": "barrier of a ligand exchange", "process": "A model of a step in thermal atomic layer etching. Materials and reagents are varied systematically, so this pair needn't be a known or workable etch.", "equation": "F* + BBr₃ → Br* + BFBr₂", "notation": "A star marks what is bound to the surface. Each gas is the one written molecule, though some would condense or form dimers, as those of Al and Ga do strongly.", "surface": "InF₃(01-12). The reacting atom is one of the top In atoms, chosen for its low coordination. It starts with 6 F as neighbours, of which no F is terminal. Only paths that hand the ligand to that atom were searched.", "series": [{"series": "On fluorides and fluorinated surfaces, BBr₃ hands one Br to a metal atom, and leaves with one of the surface's halogen atoms", "what_changes": "the surface", "here": "InF₃(01-12)"}, {"series": "On InF₃(01-12), a reagent hands one Br to one In atom, and leaves with one of the surface's halogen atoms", "what_changes": "the reagent", "here": "BBr₃"}, {"series": "On InF₃(01-12), BL₃ hands one L to one In atom, and leaves with one of the surface's halogen atoms", "what_changes": "the ligand L", "here": "Br"}], "method": {"slab": "The slab was cut from the crystal, at r²SCAN+rVV10's lattice, as a stoichiometric and nonpolar one whose ending the learned potential PET-MAD chose. Both its sides were relaxed in r²SCAN+rVV10 before its lowest atoms were held. As it relaxed, the face rebuilt itself, so that its top octahedra share edges in pairs, and none has a terminal F. For this record DFT relaxed all but the 24 held atoms of the slab's 96 (In₂₄F₇₂), in a periodic cell of 11.46 by 11.74 Å at 61° (1.17 nm²) that is 27.5 Å high.", "dft": "Plane-wave PAW DFT, with a cutoff of 570 eV (around which the plane waves fade out), the Γ point alone, Gaussian smearing of 0.02 eV and a dipole correction. Each gas is one molecule in a box, at the same cutoff. Structures were converged on r²SCAN+rVV10's own forces, to 0.03 eV/Å unless a doubt says otherwise, by our optimiser, in which a learned potential only chooses the next point. Each energy is then a single point with a search for lower electronic states, magnetic ones included. The values in HSE06-D3(BJ), rev-vdW-DF2, RPBE and ωB97M-V are such single points on r²SCAN+rVV10's structures, and not those methods' own minima or saddles. RPBE has no dispersion term, so can put a state that dispersion binds, as it does a large adsorbed molecule, far too high.", "search": "Paths were searched with the potential PET-MAD (PET-MAD-S 1.6, learned from r²SCAN without spin), with D3(BJ) added. From 48 choices of reacting atoms it relaxed 254 poses with the bonds half made, tried to climb from 30 of them to saddles, and drove the bonds from 20 other starts, and found 42 paths, repeats included. The choices were of these sorts: B goes to a bridging F of the same In atom; B goes to a bridging F that isn't bonded to that In atom. 2 of the lowest paths were then tried in DFT. The record gives one that runs downhill from the gas if there is one, and otherwise the lowest, preferring those without side reactions. A lower path, or another reaction altogether, may exist. Any barrier between the gas and the path's start wasn't searched for in DFT. Where a path's products lie above its saddle, it was ranked mostly by their energy in the potential. The potential also searched for deeper bound states, from about 30 starts in which the ligand had already passed.", "zero_point_terms": "They are harmonic, from the vibrations of 16 atoms at and around the reacting bonds, with all the others held."}, "known_errors": ["This sort missed our check against the temperatures at which chlorosilanes begin to exchange Cl for F on fluoride powders, which tests only an order. Over 14 cases, the path's highest point over the free reagent in r²SCAN+rVV10 put 16 of 22 like pairs (73%) in the measured order, where the mark was 75% and chance gives 50%. No other reagent or sort of surface was tested. Si(CH₃)₄, which doesn't react, lay above SiCl₄ on 5 of the 5 fluorides that have both values, where the mark was 5 of 6. No single step's measured barrier was found.", "A search with twice the effort and another seed led DFT to a highest saddle or a product over 0.1 eV lower in 8 of 28 repeated cases (by up to 1.19 eV), and to another sort of outcome in 3. On bare oxides alone, it found a lower one in 4 of 7. A finer k-mesh changed 14 cases' energies by 0.003 eV on average (0.4% of their mean size), and by at most 0.01.", "Molecules and crystals passed our check of the changes between like cases, against measured or tabulated enthalpies, which include the vibrations that these energies lack. r²SCAN+rVV10's mean errors, with their shares of the enthalpies' mean size, were 0.17 eV (5%) for 19 sublimations of halides, 0.10 eV (9%) for 13 gaseous dimers and adducts, 0.31 eV (33%) for 9 gas reactions that each exchange two to four F for Cl (half of it from InF₃ alone) and 0.33 eV (35%) for 4 reactions that form gaseous acetylacetonates. In the first two groups its values mostly lie above the enthalpies. On r²SCAN+rVV10's structures the four shares were 4, 8, 50 and 52% in HSE06-D3(BJ); 11, 10, 39 and 46% in rev-vdW-DF2; 43, 42, 41 and 53% in RPBE; 4, 5, 35 and 24% in ωB97M-V.", "Energies are electronic ones, extrapolated to no smearing, with no zero-point, thermal or entropy terms and no spin–orbit coupling. They hold for this slab and coverage, and the slab's size wasn't varied for this case."], "doubts": ["Some of these results are doubtful; see the notes after them."], "reacting_bonds": {"site_and_mechanism": "B goes to a bridging F of the same In atom", "bonds_to_form": ["Br98–In22", "B97–F91"], "bonds_to_break": ["B97–Br98"], "bonds_free_to_break_or_stay": ["F91–In22", "F91–In24"]}, "outcome": "No saddle was found on this path. The path rose to a shallow minimum 0.07 eV above its start. So as far as it was followed, this path needs only the rise to the products apart. The rest of the way to the gas wasn't calculated. Off this path, a larger rise is the leaving molecule's desorption (with any later settling of the surface), after the exchange, from the most strongly bound state that a separate search found.", "values": [{"quantity": "rise with no saddle", "definition": "The energy of the products apart less that of the adsorbed complex. r²SCAN+rVV10 found no saddle on the way. The other methods didn't test for one.", "eV": {"r²SCAN+rVV10": 0.43, "HSE06-D3(BJ)": 0.43, "rev-vdW-DF2": 0.31, "RPBE": -0.28, "ωB97M-V": 0.34}, "agreement": "The slab's 4 methods with dispersion span 0.12 eV, or 28% of r²SCAN+rVV10's value. RPBE, without dispersion, has the opposite sign to r²SCAN+rVV10.", "zero_point_term_to_add_eV": {"r²SCAN+rVV10": -0.01}}, {"quantity": "largest rise", "definition": "Each method's own largest rise from one state to a later one, between the reactants and the products, among the path's states that it calculated. In r²SCAN+rVV10 it's from the adsorbed complex to the products apart.", "eV": {"r²SCAN+rVV10": 0.43, "HSE06-D3(BJ)": 0.43, "rev-vdW-DF2": 0.34, "RPBE": 0.25, "ωB97M-V": 0.34}, "agreement": "The slab's 4 methods with dispersion span 0.09 eV, or 21% of r²SCAN+rVV10's value.", "zero_point_term_to_add_eV": {"r²SCAN+rVV10": -0.01}}, {"quantity": "adsorption energy", "definition": "The energy of the adsorbed complex less that of the reactants apart. It's negative where the gas binds. That state is a chemically bound adduct, with B97–F91 formed. Only places near the reacting sites were searched.", "eV": {"r²SCAN+rVV10": -1.62, "HSE06-D3(BJ)": -1.7, "rev-vdW-DF2": -1.49, "RPBE": -0.71, "ωB97M-V": -1.55}, "agreement": "The slab's 4 methods with dispersion agree on the sign, and span 0.21 eV, or 13% of r²SCAN+rVV10's value. RPBE, without dispersion, has the same sign as r²SCAN+rVV10.", "zero_point_term_to_add_eV": {"r²SCAN+rVV10": 0.03}}, {"quantity": "reaction energy", "definition": "The energy of the products apart less that of the reactants apart. It's negative where the step releases energy. The surface after was relaxed from this path's end, and may not be in its lowest form.", "eV": {"r²SCAN+rVV10": -1.19, "HSE06-D3(BJ)": -1.27, "rev-vdW-DF2": -1.18, "RPBE": -0.99, "ωB97M-V": -1.21}, "agreement": "The slab's 4 methods with dispersion agree on the sign, and span 0.09 eV, or 8% of r²SCAN+rVV10's value. RPBE, without dispersion, has the same sign as r²SCAN+rVV10.", "zero_point_term_to_add_eV": {"r²SCAN+rVV10": 0.02}}, {"quantity": "reaction energy before anything leaves", "definition": "The energy of the path's end less that of the reactants apart.", "eV": {"r²SCAN+rVV10": -1.28, "HSE06-D3(BJ)": -1.34, "rev-vdW-DF2": -1.15, "RPBE": -0.46, "ωB97M-V": -1.31}, "agreement": "The slab's 4 methods with dispersion agree on the sign, and span 0.19 eV, or 15% of r²SCAN+rVV10's value. RPBE, without dispersion, has the same sign as r²SCAN+rVV10.", "zero_point_term_to_add_eV": {"r²SCAN+rVV10": 0.02}}, {"quantity": "desorption energy of what leaves", "definition": "The energy of the products apart less that of the path's end. It includes the surface's relaxation afterwards, and no barrier to it was searched for.", "eV": {"r²SCAN+rVV10": 0.09, "HSE06-D3(BJ)": 0.07, "rev-vdW-DF2": -0.03, "RPBE": -0.53, "ωB97M-V": 0.09}, "agreement": "The slab's 4 methods with dispersion lie on both sides of zero, and span 0.12 eV. RPBE, without dispersion, has the opposite sign to r²SCAN+rVV10.", "zero_point_term_to_add_eV": {"r²SCAN+rVV10": 0.0}}, {"quantity": "energy of the deepest bound state that a separate search found", "definition": "From the reactants apart. The potential proposed it, and DFT relaxed it. The way into it wasn't calculated. In it the exchange is done, and the molecule that is to leave is still adsorbed. It has the bonds In9–Br99 2.60, In22–Br98 2.66, In24–Br98 2.66, F91–B97 1.32, F92–B97 1.41, B97–Br99 2.29 and B97–Br100 1.95 Å.", "eV": {"r²SCAN+rVV10": -2.66, "HSE06-D3(BJ)": -2.77, "rev-vdW-DF2": -2.46, "RPBE": -1.53, "ωB97M-V": -2.65}, "agreement": "The slab's 4 methods with dispersion agree on the sign, and span 0.31 eV, or 12% of r²SCAN+rVV10's value. RPBE, without dispersion, has the same sign as r²SCAN+rVV10."}, {"quantity": "rise from that state", "definition": "The energy of the leaving gas and the surface after the step, less that state's. It is the leaving molecule's desorption (with any later settling of the surface), after the exchange, from the most strongly bound state that a separate search found. It matters only if the molecule reaches that state. The other values count from the path's own states.", "eV": {"r²SCAN+rVV10": 1.47, "HSE06-D3(BJ)": 1.5, "rev-vdW-DF2": 1.29, "RPBE": 0.54, "ωB97M-V": 1.43}, "agreement": "The slab's 4 methods with dispersion span 0.21 eV, or 14% of r²SCAN+rVV10's value."}], "notes": ["DFT also converged a saddle of a proposed path, at -1.13 eV from the reactants apart, which isn't on the path that is given."], "states": {"about": "All of these are r²SCAN+rVV10's, unless a key names another method. An atom's number is its place in the cell, and a bonded neighbour is any atom within about 1.3 times the sum of the covalent radii, which at a saddle can be a mere contact. Energies count from the surface before the step, with any arriving gas far away. Stiff vibrations are the harmonic ones above 1300 cm⁻¹, of the atoms around the reacting bonds alone. A slab's gap and edges are those of the whole thin slab at its k-points, surface states and underside included, so they aren't the material's own. Where a molecule has no bound empty level, its LUMO is a state of its box. The dipole is the whole cell's, and is positive where its positive end is on top.", "in_order": [{"state": "the surface before the step", "is": "a minimum", "lengths_Å": {"F91–In22": 2.13, "F91–In24": 2.12}, "bonded_neighbours_Å": {"In22": "F41 2.08, F42 2.08, F74 2.09, F86 2.09, F88 2.10, F91 2.13", "In24": "F70 2.06, F61 2.08, F86 2.10, F84 2.10, F77 2.10, F91 2.12", "F91": "In24 2.12, In22 2.13"}, "bader_charges_e": {"In22": 2.23, "In24": 2.23, "F91": -0.73}, "gap_eV": {"r²SCAN+rVV10": 4.74, "HSE06-D3(BJ)": 6.19}, "band_edges_from_the_vacuum_eV": {"r²SCAN+rVV10": {"highest_filled": -9.61, "lowest_empty": -4.86}, "HSE06-D3(BJ)": {"highest_filled": -10.72, "lowest_empty": -4.54}}, "dipole_e_Å": -0.01}, {"state": "the arriving gas", "is": "a molecule of BBr₃", "lengths_Å": {"B97–Br98": 1.9}, "bonded_neighbours_Å": {"B97": "Br100 1.90, Br98 1.90, Br99 1.90", "Br98": "B97 1.90"}, "bader_charges_e": {"B97": 1.73, "Br98": -0.58}, "homo_lumo_gap_eV": {"r²SCAN+rVV10": 4.63, "HSE06-D3(BJ)": 5.41}}, {"state": "the adsorbed complex", "is": "a minimum off the path, the lowest that was found with the gas whole, which may lie at another site", "energy_eV": -1.62, "lengths_Å": {"B97–Br98": 2.13, "B97–F91": 1.32, "Br100–In24": 2.65}, "bonded_neighbours_Å": {"In24": "F70 2.04, F86 2.06, F61 2.06, F84 2.12, F77 2.13, Br100 2.65", "F91": "B97 1.32", "B97": "F91 1.32, Br99 1.95, Br98 2.13, Br100 2.15", "Br98": "B97 2.13, In22 2.65", "Br100": "B97 2.15, In24 2.65"}, "bader_charges_e": {"In24": 2.13, "F91": -0.86, "B97": 1.86, "Br98": -0.47, "Br100": -0.46, "sum over the atoms from the gas": 0.37}, "gap_eV": {"r²SCAN+rVV10": 2.63, "HSE06-D3(BJ)": 3.48}, "dipole_e_Å": -0.19, "other_bonds_since_the_reactants": "In24–Br100 formed"}, {"state": "the path's start", "is": "a minimum", "energy_eV": -1.34, "lengths_Å": {"Br98–In22": 2.61, "B97–F91": 1.42, "B97–Br98": 2.22, "F91–In22": 3.62, "F91–In24": 2.21}}, {"state": "the path's end", "is": "a minimum", "energy_eV": -1.28, "lengths_Å": {"Br98–In22": 2.52, "B97–F91": 1.36, "B97–Br98": 2.95, "F91–In22": 3.99, "F91–In24": 2.31}, "bonded_neighbours_Å": {"In22": "F41 2.08, F42 2.10, F86 2.11, F88 2.13, F74 2.14, Br98 2.52", "In24": "F70 2.02, F86 2.02, F61 2.04, F84 2.09, F77 2.09, F91 2.31", "F91": "B97 1.36, In24 2.31", "B97": "F91 1.36, Br100 1.89, Br99 1.89", "Br98": "In22 2.52"}, "bader_charges_e": {"In22": 2.08, "In24": 2.24, "F91": -0.87, "B97": 1.99, "Br98": -0.53}, "gap_eV": {"r²SCAN+rVV10": 2.46, "HSE06-D3(BJ)": 3.32}, "dipole_e_Å": -0.03}, {"state": "the surface after the step", "is": "a minimum", "lengths_Å": {"Br98–In22": 2.69}, "bonded_neighbours_Å": {"In22": "F41 2.07, F42 2.08, F86 2.08, F88 2.10, F74 2.10, Br98 2.69", "In24": "F70 2.05, F61 2.08, F86 2.09, F84 2.11, F77 2.12, Br98 2.67", "Br98": "In24 2.67, In22 2.69"}, "bader_charges_e": {"In22": 2.13, "In24": 2.13, "Br98": -0.49}, "gap_eV": {"r²SCAN+rVV10": 3.28, "HSE06-D3(BJ)": 4.21}, "band_edges_from_the_vacuum_eV": {"r²SCAN+rVV10": {"highest_filled": -8.05, "lowest_empty": -4.77}, "HSE06-D3(BJ)": {"highest_filled": -8.65, "lowest_empty": -4.44}}, "dipole_e_Å": 0.03, "other_bonds_since_the_reactants": "In24–Br98 formed"}, {"state": "the leaving gas", "is": "a molecule of BBr₂F", "lengths_Å": {"B97–F91": 1.31}, "stiff_vibrations_per_cm": [1314], "bonded_neighbours_Å": {"F91": "B97 1.31", "B97": "F91 1.31, Br99 1.90, Br100 1.90"}, "bader_charges_e": {"F91": -0.84, "B97": 2.03}, "homo_lumo_gap_eV": {"r²SCAN+rVV10": 5.66, "HSE06-D3(BJ)": 6.46}}]}, "structures": {"about": "Positions in Å of the reacting groups and the atoms that hold them, with the vacuum along +z. The minima and saddles are r²SCAN+rVV10's. The slab is periodic in its plane, so two bonded atoms may be printed a cell apart.", "the path's start": "In22 1.81 -0.06 15.04; In24 4.54 -2.69 14.85; F41 0.11 1.01 15.56; F42 1.50 0.63 13.11; F61 4.42 -3.41 12.94; F70 5.68 -4.23 15.50; F74 3.24 1.40 15.57; F77 2.76 -3.63 15.47; F84 6.35 -1.67 14.63; F86 3.44 -1.08 14.25; F88 0.38 -1.53 14.55; F91 4.61 -1.59 16.76; B97 3.98 -1.35 18.01; Br98 1.85 -1.05 17.45; Br99 3.98 -2.95 19.13; Br100 4.64 0.32 18.79", "the path's end": "In22 1.80 -0.09 15.13; In24 4.55 -2.72 14.82; F41 0.08 1.00 15.53; F42 1.54 0.58 13.16; F61 4.42 -3.43 12.91; F70 5.69 -4.24 15.48; F74 3.23 1.44 15.58; F77 2.77 -3.62 15.43; F84 6.35 -1.67 14.66; F86 3.52 -1.04 14.35; F88 0.37 -1.55 14.50; F91 4.86 -1.89 16.95; B97 4.47 -2.13 18.23; Br98 1.84 -1.04 17.46; Br99 3.91 -3.88 18.66; Br100 4.95 -0.82 19.51", "the deeper bound state": "In9 7.54 -0.06 15.05; In22 1.95 -0.07 14.95; In24 4.39 -2.56 14.90; F41 0.27 0.92 15.66; F42 1.37 0.65 13.09; F61 4.39 -3.41 13.00; F70 5.66 -4.04 15.57; F74 3.04 1.64 15.49; F77 2.77 -3.82 15.42; F84 6.19 -1.58 14.50; F86 3.41 -1.04 13.84; F88 0.59 -1.65 14.64; F91 10.04 -0.78 18.88; F92 10.30 -1.66 16.81; B97 9.62 -1.72 18.04; Br98 3.33 -1.21 16.92; Br99 7.52 -1.01 17.47; Br100 9.42 -3.54 18.71"}, "notes_on_the_results": {"doubts": ["What leaves is still bonded at the path's end (In24–F91), yet its leaving costs little or nothing. The surface's rearrangement afterwards probably hides that cost, so the desorption energy and the largest rise may be far too low."]}, "run_times": ["search for a molecule's low forms with the learned potential OrbMol-v2, 2 runs (4 atoms): 11 to 13 s each on 8 vCPUs (AMD EPYC).", "search for the step's paths with the learned potential PET-MAD and D3(BJ) (100 atoms): 5,399 s on 16 vCPUs (AMD EPYC).", "r²SCAN+rVV10 relaxation, with the learned potential PET-MAD choosing the steps, 11 runs (96 to 100 atoms): 27 to 184 s each on 16 vCPUs (AMD EPYC, Intel Xeon).", "r²SCAN+rVV10 single point, with a search for lower electronic states, 13 runs (96 to 100 atoms): 42 to 106 s each on 16 vCPUs (AMD EPYC, AMD EPYC 9755, Intel Xeon, Intel Xeon 6975P-C).", "r²SCAN+rVV10 relaxation of a molecule in the DFT code, with the learned potential PET-MAD choosing the steps, 3 runs (4 atoms): 14 to 66 s each on 8 vCPUs (AMD EPYC, Intel Xeon).", "r²SCAN+rVV10 single point of a molecule in the DFT code, with a search for lower electronic states, 5 runs (4 atoms): 17 to 60 s each on 8 vCPUs (AMD EPYC, AMD EPYC 9755).", "r²SCAN+rVV10 search for saddles and their ends in the DFT code, with the learned potential PET-MAD choosing the steps (100 atoms): 446 s on 16 vCPUs (AMD EPYC).", "rev-vdW-DF2 single point of a molecule in the DFT code, with a search for lower electronic states, 4 runs (4 atoms): 21 to 50 s each on 8 vCPUs (AMD EPYC, Intel Xeon).", "RPBE single point of a molecule in the DFT code, with a search for lower electronic states, 4 runs (4 atoms): 10 to 21 s each on 8 vCPUs (AMD EPYC, Intel Xeon).", "HSE06-D3(BJ) single point of a molecule in the DFT code, with a search for lower electronic states, 3 runs (4 atoms): 28 to 46 s each on 8 vCPUs (AMD EPYC, Intel Xeon).", "ωB97M-V single point of a molecule in the DFT code, with a search for lower electronic states, 3 runs (4 atoms): 128 to 163 s each on 8 vCPUs (AMD EPYC, Intel Xeon).", "rev-vdW-DF2 single point, with a search for lower electronic states, 4 runs (96 to 100 atoms): 25 to 75 s each on 16 vCPUs (AMD EPYC, Intel Xeon).", "RPBE single point, with a search for lower electronic states, 4 runs (96 to 100 atoms): 19 to 34 s each on 16 vCPUs (AMD EPYC, Intel Xeon).", "HSE06-D3(BJ) single point, with a search for lower electronic states, 2 runs (96 atoms): 14 to 15 s each on one H200.", "ωB97M-V single point, with a search for lower electronic states, 2 runs (96 atoms): 20 to 21 s each on one H200.", "rev-vdW-DF2 single points on 3 structures in the DFT code, with a search for lower electronic states (100 atoms): 128 s on 16 vCPUs (AMD EPYC).", "RPBE single points on 3 structures in the DFT code, with a search for lower electronic states (100 atoms): 113 s on 16 vCPUs (Intel Xeon).", "HSE06-D3(BJ) single points on 3 structures in the DFT code, with a search for lower electronic states (100 atoms): 831 s on 16 vCPUs (Intel Xeon 6975P-C).", "ωB97M-V single points on 3 structures in the DFT code, with a search for lower electronic states (100 atoms): 2,732 s on 16 vCPUs (Intel Xeon 6975P-C).", "r²SCAN+rVV10 force constants by finite differences in the DFT code, 4 runs (96 to 100 atoms): 379 to 1,945 s each on 16 vCPUs (AMD EPYC, Intel Xeon).", "r²SCAN+rVV10 force constants by finite differences in the DFT code, 2 runs (4 atoms): 142 to 146 s each on 8 vCPUs (AMD EPYC, Intel Xeon).", "search for bound states with the learned potential PET-MAD and D3(BJ) (100 atoms): 152 s on 16 vCPUs (Intel Xeon).", "HSE06-D3(BJ) single point, with a search for lower electronic states (100 atoms): 23 s on one H100.", "ωB97M-V single point, with a search for lower electronic states (100 atoms): 36 s on one H100.", "search for low forms with the learned potential PET-MAD and D3(BJ) (96 atoms): 1,145 s on 16 vCPUs (AMD EPYC).", "HSE06-D3(BJ) single point, with a search for lower electronic states (96 atoms): 346 s on 16 vCPUs (Intel Xeon).", "ωB97M-V single point, with a search for lower electronic states (96 atoms): 1,643 s on 16 vCPUs (Intel Xeon).", "r²SCAN+rVV10 relaxation of a molecule in the DFT code, with the learned potential OrbMol-v2 choosing the steps, 2 runs (4 atoms): 14 to 15 s each on 16 vCPUs (AMD EPYC).", "HSE06-D3(BJ) single point of a molecule in the DFT code, with a search for lower electronic states (4 atoms): 11 s on one H200.", "ωB97M-V single point of a molecule in the DFT code, with a search for lower electronic states (4 atoms): 12 s on one H200."]}